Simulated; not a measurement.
{"formula": "CaTiGe2O7", "space_group": "C2", "property": "phonon spectrum", "method": {"name": "harmonic phonons by finite displacements in r²SCAN", "program": "Our DFT code for the forces and phonopy 4.13 for the interpolation, with our own scripts for the force constants and sums", "known_error": "In our tests of r²SCAN, 11 of 136 crystals with a measured structure had an imaginary mode, and in 7 crystals whose lowest mode was at 20i to 73i cm⁻¹, VASP's lay within 9 cm⁻¹ of it."}, "notes": ["The LO–TO splitting is from Born charges and ε∞ found by perturbation theory in our DFT code with r²SCAN.", "The optical frequencies at Γ are without the shift of the longitudinal modes.", "The zone's boundary is listed only where a wave doubles the cell.", "A negative frequency is an imaginary one.", "Wavevectors q are in the reciprocal axes of the conventional cell. After ≡ comes the shortest equivalent one.", "The remaining notes are on the crystal's structure and ground state.", "In a wide-gap oxide of Ti, V, Nb, Ta, Mo or W, the gap in r²SCAN is typically 0 to 15% below the measured edge of absorption, by our tests."], "caution": "Some of these results are doubtful; see the notes after them.", "structure": {"cell": {"a": 6.869, "b": 8.44, "c": 4.776, "beta": 100.44}, "sites": [["Ca", "2a", 0, 0, 0], ["Ti", "2a", 0, 0.5968, 0], ["Ge", "4c", 0.2222, 0.2732, 0.4259], ["O", "2b", 0, 0.1869, 0.5], ["O", "4c", 0.1097, 0.7848, 0.2598], ["O", "4c", 0.1705, 0.4493, 0.2317], ["O", "4c", 0.2182, 0.6253, 0.8014]], "relaxed_in": "r²SCAN", "starting_structure": "a calculated one from the Alexandria database"}, "values": {"has_imaginary_modes": true, "most_imaginary_frequency_cm-1": -24, "most_imaginary_at": "q = (0, 2/5, 0)", "highest_frequency_cm-1": 916, "optical_frequencies_at_gamma_cm-1": [31, 119, 137, 165, 175, 205, 216, 218, 251, 280, 280, 324, 327, 332, 342, 353, 405, 410, 413, 439, 475, 526, 555, 716, 718, 737, 773, 805, 869, 877], "highest_longitudinal_frequency_at_gamma_cm-1": 906, "frequencies_at_zone_boundary_cm-1": {"q = (1, 0, 0) ≡ (0, 1, 0)": [27, 105, 136, 140, 148, 162, 174, 184, 218, 231, 235, 250, 276, 288, 298, 320, 330, 367, 367, 390, 405, 427, 435, 506, 529, 577, 691, 756, 773, 801, 846, 888, 894], "q = (1/2, 1/2, 0)": [35, 65, 104, 121, 132, 152, 162, 183, 201, 236, 250, 267, 274, 284, 306, 325, 342, 362, 373, 377, 393, 416, 456, 480, 546, 599, 720, 724, 766, 803, 842, 884, 897], "q = (1/2, 1/2, 1/2)": [46, 77, 103, 127, 132, 150, 175, 196, 216, 230, 246, 257, 263, 277, 300, 310, 327, 342, 381, 390, 421, 434, 466, 484, 535, 550, 712, 726, 764, 769, 850, 881, 900], "q = (1, 0, 1/2) ≡ (0, 1, 1/2)": [58, 94, 105, 129, 135, 146, 167, 191, 193, 207, 227, 254, 256, 268, 277, 311, 329, 338, 371, 407, 435, 439, 477, 501, 515, 550, 695, 734, 764, 794, 837, 875, 887], "q = (0, 0, 1/2)": [58, 104, 125, 132, 134, 157, 173, 202, 211, 212, 235, 263, 265, 280, 291, 316, 351, 364, 368, 401, 410, 427, 452, 476, 532, 552, 710, 743, 767, 783, 850, 876, 915]}, "dispersion_cm-1": {"(ζ, 0, 0)": {"ζ = 0": [0, 0, 0, 50, 126, 137, 165, 175, 206, 218, 218, 280, 280, 291, 324, 327, 342, 344, 403, 405, 410, 413, 440, 475, 555, 608, 716, 718, 764, 805, 852, 877, 898], "ζ = 1/12*": [-13, 20, 35, 52, 126, 138, 164, 176, 202, 208, 230, 271, 287, 293, 324, 327, 341, 346, 401, 405, 410, 413, 439, 474, 555, 608, 715, 719, 764, 805, 852, 878, 898], "ζ = 1/2*": [49, 90, 101, 120, 137, 152, 155, 181, 194, 212, 230, 266, 286, 308, 321, 329, 347, 363, 377, 380, 390, 414, 448, 472, 548, 604, 705, 740, 763, 805, 844, 883, 893], "ζ = 1": [27, 105, 136, 140, 148, 162, 174, 184, 218, 231, 235, 250, 276, 288, 298, 320, 330, 367, 367, 390, 405, 427, 435, 506, 529, 577, 691, 756, 773, 801, 846, 888, 894]}, "(0, ζ, 0)": {"ζ = 0": [0, 0, 0, 32, 119, 140, 165, 175, 205, 216, 230, 251, 280, 282, 327, 332, 340, 353, 364, 405, 413, 437, 439, 526, 536, 559, 718, 737, 773, 803, 845, 869, 897], "ζ = 1/3*": [-28, 35, 74, 82, 126, 145, 167, 180, 210, 221, 237, 256, 274, 278, 316, 329, 336, 356, 368, 399, 408, 437, 438, 522, 538, 560, 709, 744, 773, 802, 846, 874, 896], "ζ = 1/2*": [-23, 55, 99, 110, 130, 157, 167, 186, 210, 224, 242, 255, 269, 285, 310, 324, 329, 360, 369, 395, 405, 436, 437, 518, 537, 564, 702, 748, 772, 802, 846, 879, 895], "ζ = 1": [27, 105, 136, 140, 148, 162, 174, 184, 218, 231, 235, 250, 276, 288, 298, 320, 330, 367, 367, 390, 405, 427, 435, 506, 529, 577, 691, 756, 773, 801, 846, 888, 894]}, "(0, 0, ζ)": {"ζ = 0": [0, 0, 0, 39, 120, 137, 170, 175, 205, 218, 241, 254, 280, 324, 327, 331, 342, 343, 377, 405, 410, 431, 442, 475, 527, 555, 716, 735, 766, 805, 869, 877, 895], "ζ = 1/12*": [-13, 25, 42, 48, 120, 139, 170, 176, 206, 219, 240, 254, 280, 313, 324, 339, 342, 346, 379, 401, 410, 433, 442, 475, 528, 555, 716, 736, 766, 803, 868, 875, 898], "ζ = 1/4*": [34, 70, 74, 115, 130, 144, 172, 183, 212, 214, 236, 259, 265, 293, 317, 334, 344, 361, 380, 390, 410, 433, 445, 475, 530, 554, 713, 739, 766, 794, 859, 874, 909], "ζ = 1/2": [58, 104, 125, 132, 134, 157, 173, 202, 211, 212, 235, 263, 265, 280, 291, 316, 351, 364, 368, 401, 410, 427, 452, 476, 532, 552, 710, 743, 767, 783, 850, 876, 915]}}, "density_of_states": {"bin_width_cm-1": 50, "percent_of_modes": [2, 5, 9, 9, 8, 10, 9, 7, 8, 4, 4, 3, 0, 1, 5, 6, 3, 6, 1], "percent_imaginary": 0.1}, "mean_frequency_cm-1": null, "zero_point_energy_meV_per_atom": null, "vibrational_entropy_J_per_K_mol_atoms": null, "isochoric_heat_capacity_J_per_K_mol_atoms": null}, "ground_state": {"method": "r²SCAN", "program": "our DFT code", "energy_above_hull_meV_per_atom": 29, "magnetic_order": "none"}, "notes_on_the_results": {"notes": ["The force constants are from frozen waves at 6 distinct wavevectors, on a superlattice that is at least 9 Å across. One more wave was calculated, where the interpolation was imaginary.", "There are imaginary modes at 1 of the 7 wavevectors that were calculated. The lowest calculated mode is 24i cm⁻¹ at q = (0, 2/5, 0). It has 63% of its kinetic energy on Ca, 18% on O and 14% on Ge. Ca moves furthest. So the crystal would probably distort at 0 K, unless zero-point motion prevents it. Heat can make such a structure stable, which harmonic phonons can't show.", "The sums over the modes don't count as values, since they need every mode to be real. With every imaginary mode, which is 0.1% of all, taken as a real one of the same size, the sums over the zone give a mean frequency of 396 cm⁻¹, a zero-point energy of 73.6 meV per atom, and at 298 K an entropy of 18.9 and a heat capacity of 18.2 J/(K·mol of atoms). The lowest gap in the spectrum runs from 613 to 691 cm⁻¹.", "The dispersion's lines are in the reciprocal axes of the conventional cell, and run from Γ up to the wave that doubles the primitive cell. A point with * is interpolated, which is least sure for the lowest branches, and can make a real mode imaginary. At ζ = 0 the longitudinal modes have their shift for that direction. On a superlattice under 10 Å across, a low mode with * can be off by half or more, as one was in our test of HfVGe. A mode with * that lies below the lowest calculated one may be the interpolation's own error. Here the interpolation may well make the lowest modes too soft."]}, "run_times": {"this_property": ["Our DFT code, r²SCAN single point, 156 runs: from 10 s (11 atoms, 75 k-points) to 37 s (22 atoms, 48 k-points) on 4 vCPUs (AMD EPYC), summing to 65 min.", "Our DFT code, r²SCAN single point, 18 runs (55 atoms, 15 k-points): 16 to 21 s each on 16 vCPUs (AMD EPYC), summing to 5.3 min.", "Our DFT code, r²SCAN DFPT permittivity and Born charges with their ground state (11 atoms, 75 k-points, further k-points of its own for the field's response): 17 s on 16 vCPUs (AMD EPYC).", "phonopy, phonon spectrum and thermal properties from given force constants (11 atoms): 4 s on 4 vCPUs (AMD EPYC).", "phonopy, phonon density of states from given force constants (11 atoms): 2 s on 4 vCPUs (AMD EPYC).", "phonopy, phonon dispersion from given force constants (11 atoms): 1 s on 4 vCPUs (AMD EPYC).", "Together these used 5.8 vCPU-hours."]}}